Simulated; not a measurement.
{"formula": "MgPd2In2", "space_group": "P4/mbm", "property": "relaxed structure and formation energy", "method": {"name": "r²SCAN", "program": "dft", "known_error": "On alloys and other crystals with few anions or none in our tests, it missed measured formation enthalpies by 0.05 eV per atom and volumes by 1.5% on average. Its competing phases and elements may have used any of our builds. Put on one zero, their energies agreed within 0.13 meV per atom in nine of ten, but about one magnetic run in fifty ended in another state."}, "notes": ["A learned potential took the relaxation's first steps, and DFT finished it. No distortion of lower symmetry was looked for, except any that an order of spins or orbitals brings, so the crystal may be unstable against one.", "The hull is built from a list of measured and predicted phases of these elements, in the same method. Most of those were relaxed by a learned potential and then loosely by DFT, which in a few left the potential's cell as it was.", "In our tests the cohesive energies of 22 transition metals missed by 0.4 eV per atom on average, and a compound carries its elements' errors in proportion.", "The states at the Fermi level are averaged over about 0.1 eV.", "The formation energy is relative to hcp Mg, fcc Pd (ferromagnetic in r²SCAN, unlike the real metal; the moments lower that metal by about 10 meV per Pd atom) and tetragonal In."], "structure": {"cell": {"a": 7.321, "c": 3.474}, "sites": [["Mg", "2a", 0, 0, 0], ["Pd", "4g", 0.1449, 0.6449, 0], ["In", "4h", 0.3455, 0.8455, 0.5]], "relaxed_in": "r²SCAN", "before_relaxation": {"source": "a calculated one from the Alexandria database", "space_group": "P4/mbm", "cell": {"a": 7.263, "c": 3.629}, "sites": [["Mg", "2a", 0, 0, 0], ["Pd", "4g", 0.1448, 0.6448, 0], ["In", "4h", 0.3447, 0.8447, 0.5]]}}, "values": {"formation_energy_eV_per_atom": -0.557, "energy_above_hull_meV_per_atom": 59, "cohesive_energy_eV_per_atom": 3.5, "band_gap_eV": 0.0, "states_at_fermi_level_per_eV_per_atom": 0.21, "unenhanced_sommerfeld_coefficient_mJ_per_K2_per_mol_of_atoms": 0.48, "density_g_per_cm3": 8.33, "volume_Å3_per_atom": 18.62, "magnetic_order": "none", "dimensions_of_bonding": 3, "is_polar": false, "nearest_neighbours_Å": {"Pd–In": 2.71, "Mg–Pd": 2.81}, "neighbours": {"Mg": "4 Pd at 2.81 Å, 8 In at 3.27 Å and 2 Mg at 3.47 Å", "Pd": "6 In (2 at 2.71 and 4 at 2.80 Å), 2 Mg at 2.81 Å and 1 Pd at 3.00 Å", "In": "6 Pd (2 at 2.71 and 4 at 2.80 Å), 1 In at 3.20 Å and 4 Mg at 3.27 Å"}, "lowest_mixture_of_other_formulas": [{"formula": "MgPd6In8", "space_group": "R-3", "share_of_atoms": 0.6, "formation_energy_eV_per_atom": -0.586, "structure_is_from": "Alexandria"}, {"formula": "Mg2Pd3In", "space_group": "P-3m1", "share_of_atoms": 0.24, "formation_energy_eV_per_atom": -0.709, "structure_is_from": "OQMD"}, {"formula": "Mg2PdIn", "space_group": "P4/mmm", "share_of_atoms": 0.16, "formation_energy_eV_per_atom": -0.461, "structure_is_from": "Alexandria"}], "energy_above_that_mixture_meV_per_atom": 38}, "notes_on_the_results": {"notes": ["The crystal lies 59 meV per atom above another structure of this formula, one from Alexandria in space group P-3m1. That structure has a formation energy of −0.617 eV per atom and 19.3 Å³ per atom, and is listed with 5 atoms in its primitive cell. On its own mesh of k-points, that structure's gap is zero in r²SCAN.", "No lower state came from starting with parallel spins.", "Its electrons could fill whole bands, but these overlap the next by at least 1.79 eV."]}, "run_times": {"relaxation_and_ground_state": ["The learned potential PET-MAD, first guess at the structure, which DFT may not use (10 atoms): 12 s on 4 vCPUs (Intel Xeon).", "r²SCAN single point, 5 runs (10 atoms): from 10 s (448 k-points) to 20 s (160 k-points, spin-polarised, light settings) on 4 vCPUs, summing to 72 s.", "r²SCAN relaxation (10 atoms, 192 k-points, 8 steps): 36 s on 4 vCPUs (AMD EPYC).", "r²SCAN relaxation (10 atoms, 448 k-points, 5 steps): 17 s on 16 vCPUs (Intel Xeon).", "r²SCAN single point with band energies (10 atoms, 224 k-points, bands at 139 k-points): 9 s on 16 vCPUs (Intel Xeon).", "Together these used 15 vCPU-minutes."]}}